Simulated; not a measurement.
{"formula": "Cs2MgCdBr6", "space_group": "R-3m", "property": "spin–orbit splittings at the band edges", "method": {"name": "r²SCAN with spin–orbit coupling", "program": "dft", "known_error": "In our tests on 11 semiconductors with no atom heavier than tellurium, r²SCAN's split-off energies were typically 5% under the measured ones (in Carrier and Wei, arXiv:cond-mat/0403409), while its gaps are usually too narrow, and its spin splittings have had only one test against measurement (Sakano et al., arXiv:1205.3005)."}, "notes": ["The bands, and so the gap, were made self-consistent with spin–orbit coupling, with no atom moved.", "The crystal has an inversion, which with time reversal keeps every level twofold, so no band's spins are split.", "The remaining notes are on the crystal's structure and ground state.", "The gap of a halide in r²SCAN+rVV10 is typically 25 to 35% too narrow, by our tests."], "values": {"r²SCAN_gap_without_the_coupling_eV": 3.1, "r²SCAN_gap_with_the_coupling_eV": 3.03, "valence_top_at": "Γ", "conduction_bottom_at": "Γ", "valence_spin_splitting_meV": 0, "valence_spin_splitting_coefficient_α_eV_Å": 0, "conduction_spin_splitting_meV": 0, "conduction_spin_splitting_coefficient_α_eV_Å": 0}, "structure": {"cell": {"a": 7.65, "c": 38.411}, "sites": [["Cs", "6c", 0, 0, 0.1245], ["Cs", "6c", 0, 0, 0.2911], ["Mg", "3a", 0, 0, 0], ["Mg", "3b", 0, 0, 0.5], ["Cd", "6c", 0, 0, 0.4139], ["Br", "18h", 0.1634, 0.8366, 0.4588], ["Br", "18h", 0.163, 0.837, 0.0401]], "relaxed_in": "r²SCAN+rVV10", "starting_structure": "a calculated one from the Alexandria database"}, "ground_state": {"method": "r²SCAN+rVV10", "program": "dft", "energy_above_hull_meV_per_atom": 12, "magnetic_order": "none"}, "notes_on_the_results": {"notes": ["Without the coupling, neither edge is a threefold level that lies clear of the other bands, so no split-off energy is given."]}, "run_times": {"this_property": ["r²SCAN single point, 2 runs (20 atoms): 17 s (25 k-points) and 36 s (64 k-points) on 4 vCPUs (Intel Xeon).", "r²SCAN single point with band energies (20 atoms, 25 k-points, bands at 26 k-points): 15 s on 16 vCPUs (Intel Xeon).", "r²SCAN single point with band energies (20 atoms, 25 k-points, bands at 3 k-points): 19 s on 4 vCPUs (Intel Xeon).", "r²SCAN+SOC single point with band energies (20 atoms, 25 k-points, with a search for the band edges over many further k-points): 35 s on 16 vCPUs (Intel Xeon).", "Together these used 18 vCPU-minutes."]}}